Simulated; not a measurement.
{"formula": "Mg4Pt2Ga3", "space_group": "C2/m", "property": "plasma frequency and Fermi velocity", "method": {"name": "r²SCAN", "program": "The DFT code and BoltzTraP2 26.3.1", "known_error": "In our tests on 28 metals, its plasma frequencies missed the measured ones by 13% in the median and were mostly too high, most of all in the magnets Fe and FeSn, at 1.7 and 2.6 times the measured."}, "notes": ["BoltzTraP2 interpolated the bands from 384 irreducible k-points. The sums over the Fermi surface are at 300 K, without spin–orbit coupling. The plasma frequency is Drude's, unscreened. All electrons are taken to have one mean free path λ, which isn't calculated. Correlations that make electrons heavier are left out."], "values": {"plasma_frequency_eV": 4.62, "rms_fermi_velocity_1e5_m_per_s": 7.58, "resistivity_times_mean_free_path_1e-16_ohm_m2": 18.7, "lowest_plasma_frequency_eV": 3.74, "highest_plasma_frequency_eV": 5.42, "resistivity_times_mean_free_path_along_best_axis_1e-16_ohm_m2": 14.6, "resistivity_times_mean_free_path_along_worst_axis_1e-16_ohm_m2": 26.5}, "structure": {"cell": {"a": 13.825, "b": 4.242, "c": 5.515, "beta": 98.18}, "sites": [["Mg", "4i", 0.2134, 0, 0.1802], ["Mg", "4i", 0.4142, 0, 0.6286], ["Pt", "4i", 0.4023, 0, 0.1098], ["Ga", "2a", 0, 0, 0], ["Ga", "4i", 0.1439, 0, 0.6672]], "relaxed_in": "r²SCAN", "starting_structure": "a calculated one from the Alexandria database"}, "ground_state": {"method": "r²SCAN", "program": "dft", "energy_above_hull_meV_per_atom": 68, "magnetic_order": "none"}, "notes_on_the_results": {"notes": ["The plasma frequency is 5.42 eV along b, 4.56 at 29° from [101] and 3.74 at 17° from [10−1], with a root mean square of 4.62. On their own k-mesh, these sums have 0.25 states per eV and atom at the Fermi level.", "The resistivity times λ is 14.6 × 10⁻¹⁶ Ω m² along b, 18.3 at 27° from [101] and 26.5 at 20° from [10−1], with a harmonic mean of 18.7."]}, "run_times": {"this_property": ["r²SCAN single point with band energies, 3 runs (9 atoms, 288 k-points): from 11 s (bands at 148 k-points) to 14 s (bands at 320 k-points) on 16 vCPUs (AMD EPYC), summing to 38 s.", "BoltzTraP2, band interpolation and Boltzmann transport, 2 runs (9 atoms, 5 bands): 9 s (148 irreducible k-points) and 10 s (384 irreducible k-points) on 4 vCPUs (AMD EPYC).", "Together these used 11 vCPU-minutes."]}}